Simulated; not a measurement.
{"formula": "Ta", "space_group": "Im-3m", "property": "relaxed structure and ground state", "method": {"name": "RPBE", "program": "dft", "in_general": "The crystal is relaxed with density functional theory in a plane-wave PAW code, using RPBE, a GGA functional, with spin. DFT starts from a learned potential's guess (PET-MAD or PET-OMat) where that lies near the starting structure, and from the starting structure too where the guess goes far. A few collinear magnetic orders are tried wherever a moment survives, and the relaxation keeps the starting symmetry unless such an order lowers it. All this is at 0 K, for perfectly ordered crystals, without zero-point energy, spin–orbit coupling, a Hubbard U or long-range dispersion forces."}, "structure": {"cell": {"a": 3.339}, "sites": [["Ta", "2a", 0, 0, 0]], "relaxed_in": "RPBE", "starting_structure": "a measured one from the Crystallography Open Database", "before_relaxation": {"space_group": "Im-3m", "cell": {"a": 3.303}, "sites": [["Ta", "2a", 0, 0, 0]]}}, "values": {"volume_Å3_per_atom": 18.61, "density_g_per_cm3": 16.15, "formation_energy_eV_per_atom": 0.0, "band_gap_eV": 0.0, "magnetic_order": "none"}, "measured": ["Measured at an unlisted temperature: a = 3.303 Å (Mueller, Scripta Metallurgica, 1977; COD 1541266). The relaxed volume is 3.3% larger."], "notes_on_the_results": {"notes": ["Relaxed Ta: space group Im-3m, 1 atom in the primitive cell, 18.61 Å³ per atom, 16.15 g/cm³", "Neighbours: Ta has 14 Ta (8 at 2.89 and 6 at 3.34 Å).", "Formation energy: 0.000 eV per atom, from bcc Ta (space group Im-3m).", "Magnetism: no moments. No lower state came from starting with parallel or opposed spins.", "Band gap (RPBE): none, so it is a metal. The density of states at the Fermi level, averaged over about 0.1 eV, is 1.34 per eV per atom."]}, "run_times": {"this_calculation": ["RPBE single point, 7 runs: from 1 s (1 atom, 8×8×8 k-mesh, spin-polarised) to 4 s (2 atoms, 2,048 k-points, spin-polarised, light settings) on 4 vCPUs (AMD EPYC), summing to 10 s.", "RPBE relaxation, 2 runs (1 atom): 3 s (17×17×17 k-mesh, 5 steps) and 3 s (23×23×23 k-mesh, 4 steps) on 4 vCPUs (AMD EPYC).", "RPBE single point with band energies (1 atom, 14×14×14 k-mesh, bands at 376 k-points): 1 s on 4 vCPUs (AMD EPYC).", "Together these used 68 vCPU-seconds."]}}